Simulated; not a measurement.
{"formula": "Nb9O21(PO4)", "space_group": "I-4", "property": "point defect", "of": {"defect": "Hf on Nb's site", "site": ["Nb", "8g", 0.1093, 0.2181, -0.0068]}, "method": {"name": "r²SCAN supercell at one k-point, searched from several starting structures in PBEsol, relaxed in VASP, given its energies by single points in our DFT code, corrected for its size, and set against HSE06's band edges", "program": "VASP 6.6.1 for the supercells' structures, with our DFT code for their energies, our DFT code for the band edges and the permittivity, and pydefect 0.10.1 for the correction", "known_error": "Twenty-four acceptors' levels were 0.26 eV from measured ones on average, and mostly too deep; formation energies were 0.5 eV off for Schottky and Frenkel pairs, nearly all in halides, and a like calculation of neutral oxygen vacancies was 0.8 eV off. All those tests but the oxygen vacancies' had VASP's energies for the supercells, and not our DFT code's. The cells weren't relaxed again in our DFT code, which would usually change the energies only slightly."}, "notes": ["Where Hf has a partly filled d or f shell, its levels are less sure, since r²SCAN misplaces such a shell.", "Its structure at a charge of +1 isn't described here, and may differ by bonds that are broken or made. Only the nearest neighbours are listed, so longer bonds may be left out. In such a compound of Nb, HSE06's gap may be too wide as well as too narrow, and the levels' depths err with it. The edges' error also passes into the formation energies of charged states, and of those with a shallow or localised carrier.", "Spin–orbit coupling is left out, though it is strong in the 5d shell of Hf, so any level or spin that involves that shell is less sure.", "The remaining notes are on the crystal's structure and ground state.", "The gap in r²SCAN is typically 20 to 30% too narrow, by our tests."], "caution": "Some of these results are doubtful; see the notes after them.", "structure": {"cell": {"a": 15.671, "c": 3.823}, "sites": [["Nb", "2a", 0, 0, 0], ["Nb", "8g", 0.1093, 0.2181, -0.0068], ["Nb", "8g", 0.1131, 0.6709, -0.0036], ["P", "2c", 0, 0.5, 0.25], ["O", "2b", 0, 0, 0.5], ["O", "8g", 0.0106, 0.7198, -0.0097], ["O", "8g", 0.0508, 0.4352, 0.469], ["O", "8g", 0.053, 0.116, -0.0023], ["O", "8g", 0.1128, 0.252, 0.4912], ["O", "8g", 0.1554, 0.3553, -0.0095], ["O", "8g", 0.1753, 0.7799, 0.0175]], "relaxed_in": "r²SCAN", "starting_structure": "a measured one from the Crystallography Open Database"}, "values": {"host_band_gap_eV": 3.69, "stable_charges": null, "transition_levels": [{"charges": "+2/+1", "above_valence_band_eV": null, "below_conduction_band_eV": null}, {"charges": "+1/-1", "above_valence_band_eV": null, "below_conduction_band_eV": null}], "formation_energy_with_fermi_level_at_valence_band_top_eV": {"+2": null, "+1": null, "-1": 2.81}, "formation_energy_with_fermi_level_in_mid_gap_eV": 0.97, "growth_for_these_energies": {"favours_the_defect": "most", "chemical_potentials_from_elements_at_0_K_eV": {"Hf": -9.21, "Nb": -7.38}, "in_equilibrium_with": ["O₂ gas at 1000 K and 1 bar", "solid HfO₂ from the Materials Project", "solid Hf₂O(PO₄)₂ from the Materials Project"]}, "unpaired_electrons": {"+2": null, "+1": 0, "-1": 0}}, "ground_state": {"method": "r²SCAN", "program": "our DFT code", "energy_above_hull_meV_per_atom": 0, "magnetic_order": "none"}, "notes_on_the_results": {"notes": ["By its imaginary polar vibration the perfect crystal would distort at 0 K, and these numbers are for the undistorted form.", "Charges from +3 to −1 were calculated, in a supercell of 105 atoms whose images lie 11.5 Å apart. There, at one mean-value k-point, away from Γ, VASP relaxed 17 defect structures with PBEsol, and then, with r²SCAN, the best at each charge that the defect held. A relaxation stops, often at its first step in the second functional, once it is predicted to gain under 4 meV more in the first or 8 meV in the second, and that gain is counted. One that runs out of steps may have up to 50 meV left. The size correction (after Kumagai and Oba) uses a static permittivity taken as 49 to over 200 by axis. In our DFT code's perturbation theory with r²SCAN a polar vibration is imaginary, at 150i cm⁻¹, so the crystal has no static permittivity of its own, and that vibration is taken as real and very soft. Of three sites it is on the one that is lowest at a charge of −1, by 0.01 and 0.19 eV in PBEsol. Its other charges were started only there, and on another site its levels may differ.", "Aligned by the mean electrostatic potential, HSE06's valence-band top lies 0.72 eV below r²SCAN's, and its conduction-band bottom 0.31 eV above r²SCAN's, whose gap is 2.65 eV with the supercell's settings. Unless it is said below, a deep level stays put while those edges move, so its depth changes by that edge's shift.", "The formation energies and levels are from single points in our DFT code with r²SCAN, at the same k-point, on the structures that VASP relaxed: the perfect cell's and the defect's at charges of +3, +2, +1 and −1, and also as the trapped hole distorts it. The elements' energies are our DFT code's too, as the chemical potentials are. The structures, the spins, the orbitals that decide which states count and the relaxation that follows a capture are VASP's. So are r²SCAN's own gap and band edges above.", "At a charge of −1, it has 6 O at 1.95 to 2.22 Å, where Nb had 6 O at 1.83 to 2.27 Å. At a charge of +2, with one unpaired electron and 92% of the atoms' spin on two O, it has 6 O at 1.92 to 2.20 Å, where Nb had 5 O at 1.83 to 2.12 Å, and lies 0.4 Å off the site, and one O atom has moved 1.5 Å off its site, and two O have formed a bond of 1.35 Å.", "The following capture's numbers are only for information, and aren't settled, since one of its two states is never stable. At a charge of 0 the defect can capture an electron from the conduction-band bottom, which frees 3.02 eV. The atoms then move, by 2.6 amu^½ Å in mass-weighted distance, and give 1.23 eV to phonons, so the emission peaks at 1.79 eV. Of that relaxation, 0.33 eV is the correction for the cell's size, mostly for the ions' polarisation beyond it. The motion and its forces are only those within the cell. By the forces that set off that motion, the phonons' mean energy is 57 meV, and so the Huang–Rhys factor is 22. That makes the band 0.62 eV wide at half its height in the cold, and 0.70 eV at 300 K. The two states' parabolas cross 0.65 eV up, which is the classical barrier to capture without light. Any error in HSE06's gap passes into these energies. This capture is at the level (0/−1), 0.66 eV above the valence-band top and 3.02 eV below the conduction-band bottom. That isn't among the levels above, since the state at a charge of 0 misses being stable by 0.43 eV where it comes nearest. In that state the hole traps itself. 67% of its orbital is on one O, with 15% on another O nearby. The first O's bond to Nb, of 1.87 Å, lengthens by 0.13 Å, and its bond to Hf, of 1.98 Å, lengthens by 0.10 Å.", "A state at a charge of +3 isn't counted, since this method can't put a further, loosely held hole on the same footing as the trapped first one.", "The closed shell at a charge of +1 came out unstable beside a stable open one, from whose structure it wasn't started. So a lower form or spin of it may have been missed, and its energy and levels aren't settled.", "These numbers aren't settled, and are only for information. With the Fermi level at the valence-band top, the formation energy came out at 1.27 eV at a charge of +1.", "With the Fermi level at the valence-band top, the formation energy is 2.15 eV at a charge of 0. By these runs that charge is never stable.", "O₂ is taken as no richer than at 1000 K and 1 bar, and all else is at 0 K. With the Fermi level near enough to the valence-band top, or less than 0.87 eV below the conduction-band bottom, its energy is below zero, so it would form until it had pushed the Fermi level back.", "Another form of this crystal is 1 meV per atom lower, so this one may be unstable to a distortion that this supercell can't hold.", "With two or more holes, this defect may have a lower structure than the search found, since two O atoms can then bond, and not every pair was tried. So the values that this is likeliest to change aren't given, and the others are for the structures that were found."]}, "run_times": {"this_property": ["Our DFT code, r²SCAN single point (35 atoms, 24 k-points): 21 s on 4 vCPUs (AMD EPYC).", "Our DFT code, HSE06 single point with band energies (35 atoms, 24 k-points, bands at 4 k-points): 5.2 min on 16 vCPUs (AMD EPYC).", "Our DFT code, r²SCAN single point with band energies (35 atoms, 40 k-points, bands at 4 k-points): 15 s on 16 vCPUs (AMD EPYC).", "Our DFT code, r²SCAN DFPT Γ-point phonons, permittivity and Born charges with their ground state (35 atoms, 40 k-points, further k-points of its own for the field's response): 3.6 min on 16 vCPUs (AMD EPYC).", "pydefect, finite-size charge corrections, 28 runs: 2 to 5 s each on 4 vCPUs, summing to 91 s.", "Our DFT code, r²SCAN single point, 6 runs (105 atoms, 1 k-point): from 56 s (charged cell) to 4.2 min (spin-polarised, charged cell) on 4 vCPUs (Intel Xeon), summing to 13 min.", "Our DFT code, r²SCAN single point with band energies (35 atoms, 40 k-points, bands at 13 k-points): 67 s on 4 vCPUs (Intel Xeon).", "Its runs, timed or not, include those on the perfect crystal, and any on an element, but not those behind its hull of competing phases."]}}